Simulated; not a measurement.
{"formula": "ZrNiRhCu", "space_group": "Pmmm", "property": "Bader charges", "method": {"name": "r²SCAN, with Bader's analysis of the density", "program": "our DFT code", "known_error": "In our tests on over 100 crystals, our DFT code's and VASP's mean charges of an element differed by 0.01 e in the median, and by about 0.3 e at most, in perchlorates, where our DFT code's match a calculation with all the electrons."}, "notes": ["A Bader charge is not an oxidation state: in a salt it's usually smaller, and in an alloy it also counts how the atoms share the space.", "Our own script averages the atoms' charges, and gives any maximum of the density on a bond between two like atoms of a non-metal or metalloid to those atoms.", "Electrons between the atoms, as in an electride, count as an atom's unless the density has a maximum there."], "structure": {"cell": {"a": 3.615, "b": 3.892, "c": 3.984}, "sites": [["Zr", "1a", 0, 0, 0], ["Ni", "1d", 0.5, 0, 0.5], ["Rh", "1f", 0.5, 0.5, 0], ["Cu", "1g", 0, 0.5, 0.5]], "relaxed_in": "r²SCAN", "starting_structure": "a calculated one from the Alexandria database"}, "values": {"mean_charges_e": {"Zr": 1.64, "Ni": -0.46, "Rh": -0.93, "Cu": -0.25}, "mean_basin_volumes_Å3": {"Zr": 12.2, "Ni": 13.5, "Rh": 17.6, "Cu": 12.8}}, "ground_state": {"method": "r²SCAN", "program": "our DFT code", "energy_above_hull_meV_per_atom": 19, "magnetic_order": "none"}, "run_times": {"this_property": ["Our DFT code, r²SCAN single point with Bader charges (4 atoms, 3,744 k-points): 40 s on 4 vCPUs (AMD EPYC)."]}}